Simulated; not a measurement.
{"formula": "Pt2InBi2", "space_group": "P2_1/m", "property": "optical response and colour of a metal", "method": {"name": "r²SCAN", "program": "dft", "known_error": "In our tests on 21 metals, its reflectance near 633 nm missed the measured one by 4 percentage points in the median, but by 19 to 28 in copper, TiN and AuAl₂, and in an earlier test by 38 in VN."}, "notes": ["The spectrum is that of independent particles, without local fields or spin–orbit coupling. The free electrons' damping isn't calculated, but taken as 0.1 eV. The transitions between bands are smeared by 0.1 eV, and their lifetimes, which would smooth peaks and dips, are left out.", "A reflectance is a flat surface's at normal incidence, and the colour is that of its mirror reflection in daylight. They and ε are means over polarisations. The film is free-standing and has that mean ε, and the sunlight is AM1.5G. The sphere is far smaller than the wavelength, and a value for a range is a mean over photon energy.", "The lowest plasmon is taken as the first energy at which ε₁ rises through zero with an ε₂ under 2, or under 5 if that zero is sharp. The strongest peak of energy loss can lie far higher. Over 8 eV ε₁ often grazes zero, so the plasmon can be many eV wide, and another zero could have counted. Its energy hasn't been tested against measurement."], "caution": "The crystal's structure or ground state is in some doubt; see the notes after the results.", "structure": {"cell": {"a": 6.931, "b": 4.049, "c": 9.048, "beta": 99}, "sites": [["Pt", "2e", 0.2777, 0.25, 0.506], ["Pt", "2e", 0.1587, 0.25, 0.1875], ["In", "2e", 0.9536, 0.25, 0.6393], ["Bi", "2e", 0.5582, 0.25, 0.3082], ["Bi", "2e", 0.7959, 0.25, 0.0151]], "relaxed_in": "r²SCAN", "starting_structure": "a calculated one from the Alexandria database"}, "values": {"unscreened_plasma_energy_of_free_electrons_eV": 4.01, "least_unscreened_plasma_energy_over_polarisations_eV": 3.14, "polarisation_of_plasmon_and_onset": "in the direction in which the crystal conducts best", "lowest_plasmon_eV": 10.5, "interband_onset_eV": null, "reflectance_percent": {"450 nm": 52, "550 nm": 59, "633 nm": 60, "650 nm": 61}, "permittivity_at_633_nm": {"ε1": -6.1, "ε2": 21}, "interband_ε2": {"0.5 eV": 66, "0.75 eV": 59, "1 eV": 51, "1.25 eV": 34, "1.5 eV": 28, "2 eV": 20, "3 eV": 12, "5 eV": 6.7}, "plasmonic_quality_−ε1/ε2_at_633_nm": 0.3, "colour_CIELAB": {"L*": 81, "a*": -1, "b*": 6, "C*": 6}, "sunlight_absorbed_by_an_opaque_piece_percent": 37, "daylight_through_a_10_nm_film_percent": 24, "width_of_hyperbolic_range_eV": 0.0, "absorption_of_a_small_sphere_in_water_um2_per_um3": {"400 to 700 nm": 17, "700 to 1350 nm": 4.5}, "mean_interband_ε2_from_800_to_2500_nm": 47}, "ground_state": {"method": "r²SCAN", "program": "dft", "energy_above_hull_meV_per_atom": 69, "magnetic_order": "none"}, "notes_on_the_results": {"notes": ["The free electrons' plasma energy is 4.01 eV (4.9 along b, 3.8 at 12° from c and 3.1 at 21° from a). The plasmon is given for light polarised in the direction in which the crystal conducts best. With the transitions between bands, the lowest plasmon lies at 10.50 eV, where that polarisation's ε₁ rises through zero and ε₂, with the free electrons' part, is 1.7.", "For light polarised in the direction in which the crystal conducts best, the ε₂ of the transitions between bands is already over 1 at 0.3 eV, the lowest energy that is looked at, so no onset is given. A clear window, in which it stays under 1 just above the plasmon, is looked for only where the plasmon lies under 5 eV.", "At 633 nm, depending on the polarisation, the reflectance runs from 57 to 65%, a contrast of 8 points.", "The absorption of a small sphere of it in water has no strong, clear peak between 0.5 and 5 eV, but rises to 80 μm² per μm³ by 5 eV. The sphere's plasmon needs ε₁ near −3.5 and a small ε₂.", "From 0.41 eV to 0.93 eV, ε₁ is negative for one polarisation and positive for another, and that is the widest of several such stretches. But to count as hyperbolic it has to be larger in size than ε₂ in both, and no such range is 0.05 eV wide. Within that stretch it comes nearest at 0.66 eV, where ε is −26 + 51i along b and 17 + 71i at 21° from a.", "The remaining notes are on the crystal's structure and ground state.", "The crystal's relaxation moved far from the starting structure."]}, "run_times": {"this_property": ["r²SCAN single point with independent-particle optics (10 atoms, 240 k-points, 120-point k-mesh for the optics, 171 bands, k·p interpolation between the k-points): 40 s on 16 vCPUs (AMD EPYC)."]}}